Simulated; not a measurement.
{"formula": "HfZnAl", "space_group": "Imma", "property": "relaxed structure and formation energy", "method": {"name": "r²SCAN", "program": "dft", "known_error": "On alloys and other crystals with few anions or none in our tests, it missed measured formation enthalpies by 0.05 eV per atom and volumes by 1.5% on average. Its competing phases and elements may have used one too. Put on one zero, their energies agreed within 0.13 meV per atom in nine of ten, but about one magnetic run in fifty ended in another state."}, "notes": ["A learned potential took the relaxation's first steps, and DFT finished it. No distortion of lower symmetry was looked for, except any that an order of spins or orbitals brings, so the crystal may be unstable against one.", "The hull is built from a list of measured and predicted phases of these elements, in the same method. Most of those were relaxed by a learned potential and then loosely by DFT, which in a few left the potential's cell as it was.", "In our tests the cohesive energies of 22 transition metals missed by 0.4 eV per atom on average, and a compound carries its elements' errors in proportion.", "The states at the Fermi level are averaged over about 0.1 eV.", "The formation energy is relative to hcp Hf, hcp Zn and fcc Al.", "Our list of phases has no other structure of this formula, so none was compared.", "The relaxed crystal is itself among the listed phases, one from the Materials Project."], "caution": "Some of these results are doubtful; see the notes after them.", "values": {"formation_energy_eV_per_atom": -0.436, "energy_above_hull_meV_per_atom": 0, "cohesive_energy_eV_per_atom": 4.24, "band_gap_eV": 0.0, "states_at_fermi_level_per_eV_per_atom": 0.51, "unenhanced_sommerfeld_coefficient_mJ_per_K2_per_mol_of_atoms": 1.2, "density_g_per_cm3": 9.07, "volume_Å3_per_atom": 16.53, "magnetic_order": "antiferromagnetic", "kind_of_order_is_decided_in_this_method": false, "net_moment_μB_per_formula_unit": 0.0, "formation_energy_with_spin_orbit_eV_per_atom": -0.436, "band_gap_with_spin_orbit_eV": 0.0, "states_at_fermi_level_with_spin_orbit_per_eV_per_atom": 0.52, "dimensions_of_bonding": 3, "is_polar": false, "nearest_neighbours_Å": {"Zn–Zn": 2.58, "Zn–Al": 2.6, "Hf–Al": 3.03}, "neighbours": {"Hf": "6 Al (2 at 3.03 and 4 at 3.04 Å), 6 Zn (2 at 3.05 and 4 at 3.06 Å) and 4 Hf (2 at 3.15 and 2 at 3.22 Å)", "Zn": "2 Zn at 2.58 Å, 4 Al at 2.60 Å and 6 Hf (2 at 3.05 and 4 at 3.06 Å) [icosahedron]", "Al": "4 Zn at 2.60 Å, 2 Al at 2.63 Å and 6 Hf (2 at 3.03 and 4 at 3.04 Å) [icosahedron]"}, "lowest_mixture_of_other_formulas": [{"formula": "Hf2ZnAl3", "space_group": "R-3m", "share_of_atoms": 0.667, "formation_energy_eV_per_atom": -0.5, "structure_is_from": "the Materials Project"}, {"formula": "HfZn2", "space_group": "Fd-3m", "share_of_atoms": 0.333, "formation_energy_eV_per_atom": -0.288, "structure_is_from": "the Materials Project"}], "energy_above_that_mixture_meV_per_atom": -6}, "structure": {"cell": {"a": 5.152, "b": 5.255, "c": 7.328}, "sites": [["Hf", "4e", 0, 0.25, 0.6268], ["Zn", "4c", 0.25, 0.25, 0.25], ["Al", "4a", 0, 0, 0]], "relaxed_in": "r²SCAN", "before_relaxation": {"source": "a calculated one from the Materials Project", "space_group": "Imma", "cell": {"a": 5.157, "b": 5.241, "c": 7.315}, "sites": [["Hf", "4e", 0, 0.25, 0.6263], ["Zn", "4c", 0.25, 0.25, 0.25], ["Al", "4a", 0, 0, 0]]}}, "notes_on_the_results": {"notes": ["The values with spin–orbit coupling rest on a further run, with no atom moved and the spins started along c. All the others leave it out. The coupling's change in the states at the Fermi level is only rough, above all near a band's edge, since its tetrahedra aren't corrected for the bands' curvature.", "A first run with spin–orbit coupling lost most or all of the spin moments, or their order. So the values with the coupling are from a repeat by direct minimisation, which ended with a slightly lower free energy. The two states lie too close for this k-mesh and smearing to rank, so the coupling may yet remove the moments. The first runs, with the coupling and without it, were on the DFT code, and the repeats on 0.2.0.", "The magnetic order is undecided, since the lowest states are too close to rank with confidence. Only some starts reach its moments, and DFT often gives such a metal moments that the real one lacks, so this one's may not be real."]}, "run_times": {"relaxation_and_ground_state": ["r²SCAN single point, 10 runs: from 7 s (6 atoms, 7×7×7 k-mesh, light settings) to 24 s (12 atoms, 192 k-points, spin-polarised, light settings) on 4 vCPUs (AMD EPYC), summing to 2.6 min.", "r²SCAN single point, 8 runs (spin-polarised): from 9 s (12 atoms, 192 k-points, light settings) to 35 s (12 atoms, 500 k-points) on 16 vCPUs, summing to 2.4 min.", "r²SCAN relaxation (6 atoms, 432 k-points, 5 steps): 24 s on 4 vCPUs (AMD EPYC).", "r²SCAN relaxation, 2 runs: 10 s (6 atoms, 10×10×10 k-mesh, 3 steps) and 45 s (12 atoms, 500 k-points, spin-polarised, 5 steps) on 16 vCPUs (AMD EPYC).", "r²SCAN single point with band energies (12 atoms, 500 k-points, bands at 339 k-points, spin-polarised): 59 s on 16 vCPUs (Intel Xeon).", "r²SCAN single point with density of states (12 atoms, 108 k-points, 864-point k-mesh for the density of states, spin-polarised): 19 s on 16 vCPUs (AMD EPYC).", "r²SCAN+SOC single point with density of states, 3 runs (12 atoms, 108 k-points, 864-point k-mesh for the density of states): 5.7 to 17 min each on 16 vCPUs, summing to 32 min.", "Together these used 10 vCPU-hours."]}}